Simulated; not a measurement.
{"formula": "SiC", "space_group": "P3m1", "property": "phonon spectrum", "method": {"name": "harmonic phonons by finite displacements in r²SCAN", "program": "The DFT code for the forces and phonopy 4.13 for the interpolation, with our own scripts for the force constants and sums", "known_error": "In our tests of r²SCAN on insulators without moments, the highest optical frequency at Γ, without any longitudinal shift, was typically 1.3% from the measured one (91 crystals) and the entropy at 298 K 1.2% (62), with nine in ten within about 6 and 4%, but one soft polar mode was 30% too low."}, "notes": ["The force constants are from frozen waves at 8 distinct wavevectors, on a superlattice that is at least 10 Å across.", "The LO–TO splitting is from Born charges and ε∞ found by perturbation theory with r²SCAN.", "The optical frequencies at Γ are without the shift of the longitudinal modes.", "The sums over the modes are given whether or not the crystal survives to each temperature, and leave out anharmonicity and thermal expansion.", "An instability between the calculated wavevectors could be missed, as could a weak one to a uniform strain.", "The Debye temperature is that of a Debye spectrum with the same mean frequency, and can lie far from the usual one, which rests on the sound waves.", "The dispersion's lines are in the reciprocal axes of the conventional cell, and run from Γ up to the wave that doubles the primitive cell. A point with * is interpolated, which is least sure for the lowest branches, and can make a real mode imaginary. At ζ = 0 the longitudinal modes have their shift for that direction. Only the lowest and the highest modes are listed, and … stands for the rest.", "The remaining notes are on the crystal's structure and ground state.", "The gap in r²SCAN is typically 20 to 30% too narrow, by our tests."], "values": {"has_imaginary_modes": false, "highest_frequency_cm-1": 978, "optical_frequencies_at_gamma_cm-1": [46, 46, 46, 46, 84, 84, 90, 90, 90, 90, 130, 130, 131, 131, 166, 166, 167, 167, 167, 167, 197, 197, 197, 197, 222, 222, 222, 222, 240, 240, 244, 244, 246, 247, 256, 256, 257, 257, 266, 266, 267, 267, 271, 271, 271, 271, 322, 323, 392, 393, 456, 457, 509, 516, 559, 560, 594, 596, 614, 615, 769, 769, 769, 769, 770, 770, 770, 770, 771, 771, 772, 772, 775, 775, 780, 780, 781, 781, 782, 782, 785, 785, 786, 786, 789, 789, 790, 790, 791, 793, 793, 793, 793, 797, 797, 797, 797, 799, 799, 799, 799, 800, 800, 846, 846, 856, 857, 874, 874, 892, 896, 913, 914, 930, 931, 945, 946, 959, 959, 966, 967, 971, 973], "highest_longitudinal_frequency_at_gamma_cm-1": 978, "frequencies_at_zone_boundary_cm-1": {"A": [23, 23, 23, 23, 42, 42, 68, 68, 69, 69, 111, 111, 111, 111, 126, 126, 147, 147, 151, 151, 182, 182, 183, 183, 207, 207, 210, 210, 210, 210, 232, 232, 233, 233, 250, 250, 250, 250, 262, 262, 262, 262, 269, 269, 270, 270, 272, 272, 284, 286, 358, 359, 425, 426, 485, 486, 537, 538, 579, 580, 606, 608, 617, 769, 769, 769, 769, 770, 770, 770, 770, 771, 771, 772, 772, 775, 775, 780, 780, 780, 780, 783, 783, 784, 784, 787, 787, 788, 788, 791, 791, 792, 792, 795, 795, 795, 795, 798, 798, 798, 798, 799, 799, 800, 800, 845, 850, 851, 864, 865, 883, 884, 903, 904, 922, 923, 938, 939, 950, 956, 963, 963, 969, 970, 972, 974], "L": [272, 276, 276, 286, 286, 287, 296, 299, 302, 302, 307, 311, 319, 319, 323, 331, 334, 335, 348, 349, 359, 361, 368, 369, 370, 371, 374, 374, 376, 376, 377, 377, 382, 382, 393, 405, 409, 409, 412, 420, 423, 430, 553, 554, 557, 558, 564, 566, 571, 576, 585, 586, 593, 594, 602, 610, 613, 621, 624, 626, 627, 627, 635, 759, 760, 762, 762, 762, 762, 762, 763, 763, 764, 766, 767, 767, 767, 767, 767, 768, 768, 769, 769, 769, 770, 770, 770, 770, 771, 771, 771, 771, 772, 772, 772, 772, 772, 775, 776, 789, 789, 789, 789, 789, 789, 838, 840, 840, 841, 841, 843, 847, 849, 851, 853, 853, 855, 856, 857, 860, 861, 861, 862, 863, 864, 865], "M": [272, 273, 280, 281, 286, 294, 294, 296, 301, 304, 309, 312, 315, 320, 327, 327, 332, 342, 342, 354, 355, 365, 365, 366, 372, 372, 374, 376, 376, 377, 377, 378, 380, 381, 393, 404, 410, 412, 414, 414, 426, 429, 552, 554, 557, 558, 564, 564, 572, 577, 584, 585, 593, 595, 602, 608, 615, 622, 623, 624, 627, 628, 635, 759, 760, 762, 762, 762, 762, 762, 763, 763, 764, 765, 767, 767, 767, 768, 768, 768, 768, 768, 769, 769, 770, 770, 770, 770, 771, 771, 771, 772, 772, 772, 772, 772, 772, 775, 776, 789, 789, 789, 789, 789, 789, 838, 839, 840, 841, 841, 843, 846, 850, 851, 852, 853, 856, 856, 858, 860, 861, 861, 862, 863, 864, 865]}, "dispersion_cm-1": {"(ζ, 0, 0)": {"ζ = 0": [0, 0, 0, 46, 46, 46, 46, 84, 84, 90, 90, 91, 91, 130, 130, 131, 131, 166, 166, 167, 167, 167, 167, 197, 197, 197, 197, 222, 222, "…", 966, 967, 971, 973, 978], "ζ = 1/4*": [204, 210, 214, 217, 220, 224, 226, 232, 234, 240, 251, 253, 259, 261, 271, "…", 932, 934, 937, 938, 939], "ζ = 1/2": [272, 273, 280, 281, 286, 294, 294, 296, 301, 304, 309, 312, 315, 320, 327, "…", 861, 862, 863, 864, 865]}, "(ζ, ζ, 0)": {"ζ = 0": [0, 0, 0, 46, 46, 46, 46, 84, 84, 90, 90, 91, 91, 130, 130, 131, 131, 166, 166, 167, 167, 167, 167, 197, 197, 197, 197, 222, 222, "…", 966, 967, 971, 973, 978], "ζ = 1/3": [338, 338, 339, 339, 339, 339, 348, 352, 352, 360, 360, 362, 362, 371, 371, 379, 379, 381, 381, "…", 864, 864, 864, 865, 865, 865], "ζ = 1/2": [272, 273, 280, 281, 286, 294, 294, 296, 301, 304, 309, 312, 315, 320, 327, "…", 861, 862, 863, 864, 865]}, "(0, 0, ζ)": {"ζ = 0": [0, 0, 0, 46, 46, 46, 46, 84, 84, 90, 90, 91, 91, 130, 130, 131, 131, 166, 166, 167, 167, 167, 167, 197, 197, 197, 197, 222, 222, "…", 966, 967, 971, 972, 974], "ζ = 1/4*": [12, 12, 21, 35, 35, 57, 57, 63, 80, 80, 101, 101, 105, 121, 121, 140, 140, 146, 158, 158, 175, 175, 187, 190, 190, "…", 965, 968, 971, 972, 974], "ζ = 1/2": [23, 23, 23, 23, 42, 42, 68, 68, 69, 69, 111, 111, 111, 111, 126, 126, 147, 147, 151, 151, 182, 182, 183, 183, 207, 207, "…", 963, 969, 970, 972, 974]}}, "density_of_states": {"bin_width_cm-1": 50, "percent_of_modes": [0, 0, 1, 1, 2, 6, 9, 10, 6, 4, 5, 6, 1, 0, 1, 31, 2, 12, 3, 1]}, "mean_frequency_cm-1": 602, "mean_frequency_by_element_cm-1": {"Si": 470, "C": 735}, "debye_temperature_of_the_mean_frequency_K": 1156, "widest_gap_cm-1": 107, "branch_groups": [{"branches": 63, "range_cm-1": [0, 635], "kinetic_energy_percent": {"Si": 84, "C": 16}}, {"branches": 42, "range_cm-1": [742, 814], "kinetic_energy_percent": {"C": 82, "Si": 18}}, {"branches": 21, "range_cm-1": [838, 978], "kinetic_energy_percent": {"C": 87, "Si": 13}}], "zero_point_energy_meV_per_atom": 112.0, "vibrational_free_energy_meV_per_atom": {"50 K": 112, "100 K": 112, "200 K": 110, "298 K": 104, "600 K": 58, "1000 K": -50}, "vibrational_entropy_J_per_K_mol_atoms": {"50 K": 0.1, "100 K": 0.7, "200 K": 3.9, "298 K": 8.1, "600 K": 20.2, "1000 K": 31.6}, "isochoric_heat_capacity_J_per_K_mol_atoms": {"50 K": 0.2, "100 K": 2.1, "200 K": 8.0, "298 K": 13.2, "600 K": 20.7, "1000 K": 23.3}, "isochoric_specific_heat_at_298_K_J_per_g_K": 0.66, "mean_on_site_force_constant_N_per_m": {"Si": 421, "C": 406}, "rms_displacement_along_one_axis_at_298_K_Å": {"Si": 0.05, "C": 0.054}, "rms_displacement_along_one_axis_at_0_K_Å": {"Si": 0.039, "C": 0.047}, "rms_displacement_by_axis_at_298_K_Å": {"Si": {"c": 0.051, "perpendicular to c": 0.049}, "C": {"c": 0.055, "perpendicular to c": 0.054}}}, "measured": ["Measured on SiC (3-layer polytype, F-43m): Debye temperature 1110 K (calorimetric, T→0 limit from published cryogenic heat capacities).", "Measured on SiC (3C, F-43m): Debye temperature 1200 K (quoted as acoustic-phonon Debye temperature, approximate).", "Measured on SiC (3C, F-43m): Debye temperature 1200 K.", "Measured on SiC (phase not stated): heat capacity 26.6 J/(mol K) (ceramic, 298 K, direct-sintered, density 3.15 g/cm3).", "Measured on SiC (α, P63mc): heat capacity 26.8 J/(mol K) (ceramic, sintered, 3.10 g/cm3).", "Measured on SiC (α, P63mc): heat capacity 27 J/(mol K) (pressureless-sintered dense commercial ceramic).", "Measured on SiC (3-layer polytype, F-43m): highest zone-centre phonon 795 cm⁻¹ (Raman).", "Measured on SiC (3C (zinc blende), F-43m): highest zone-centre phonon 797.5 cm⁻¹ (292 K, FTIR reflectance).", "Measured on SiC (phase not stated): standard entropy 16.61 J/(mol K) (298.15 K).", "Measured on SiC (phase not stated): standard entropy 3.94 cal/(mol K) (298 K).", "Measured on SiC (3C, F-43m): zone-centre LO phonon 972.7 cm⁻¹ (single crystal, 298 K, zero-pressure value of fit to pressure-dependent data, Raman scattering).", "Measured on SiC (cubic, F-43m): zone-centre LO phonon 972 cm⁻¹.", "Measured on SiC (3C, F-43m): zone-centre LO phonon 972.7 cm⁻¹ (zero-pressure intercept of fit to pressure data, Raman scattering)."], "structure": {"cell": {"a": 3.079, "c": 52.865}, "sites": [["Si", "1a", 0, 0, 0], ["Si", "1a", 0, 0, 0.0953], ["Si", "1a", 0, 0, 0.238], ["Si", "1a", 0, 0, 0.4285], ["Si", "1a", 0, 0, 0.5238], ["Si", "1a", 0, 0, 0.7142], ["Si", "1a", 0, 0, 0.8095], ["Si", "1b", "1/3", "2/3", 0.0477], ["Si", "1b", "1/3", "2/3", 0.1905], ["Si", "1b", "1/3", "2/3", 0.3333], ["Si", "1b", "1/3", "2/3", 0.4761], ["Si", "1b", "1/3", "2/3", 0.619], ["Si", "1b", "1/3", "2/3", 0.7619], ["Si", "1b", "1/3", "2/3", 0.9048], ["Si", "1c", "2/3", "1/3", 0.1429], ["Si", "1c", "2/3", "1/3", 0.2856], ["Si", "1c", "2/3", "1/3", 0.3809], ["Si", "1c", "2/3", "1/3", 0.5714], ["Si", "1c", "2/3", "1/3", 0.6667], ["Si", "1c", "2/3", "1/3", 0.8571], ["Si", "1c", "2/3", "1/3", 0.9524], ["C", "1a", 0, 0, 0.0357], ["C", "1a", 0, 0, 0.131], ["C", "1a", 0, 0, 0.2738], ["C", "1a", 0, 0, 0.4642], ["C", "1a", 0, 0, 0.5595], ["C", "1a", 0, 0, 0.7499], ["C", "1a", 0, 0, 0.8453], ["C", "1b", "1/3", "2/3", 0.0835], ["C", "1b", "1/3", "2/3", 0.2262], ["C", "1b", "1/3", "2/3", 0.3691], ["C", "1b", "1/3", "2/3", 0.512], ["C", "1b", "1/3", "2/3", 0.6548], ["C", "1b", "1/3", "2/3", 0.7977], ["C", "1b", "1/3", "2/3", 0.9406], ["C", "1c", "2/3", "1/3", 0.1786], ["C", "1c", "2/3", "1/3", 0.3213], ["C", "1c", "2/3", "1/3", 0.4166], ["C", "1c", "2/3", "1/3", 0.6071], ["C", "1c", "2/3", "1/3", 0.7024], ["C", "1c", "2/3", "1/3", 0.8928], ["C", "1c", "2/3", "1/3", 0.9881]], "relaxed_in": "r²SCAN", "starting_structure": "a calculated one from the Materials Project"}, "ground_state": {"method": "r²SCAN", "program": "dft", "energy_above_hull_meV_per_atom": 0, "magnetic_order": "none"}, "notes_on_the_results": {"notes": ["The zone's boundary is listed only where a wave doubles the cell. The softest mode there has 70% of its kinetic energy on Si and 30% on C, and moves the atoms mostly perpendicular to c."]}, "run_times": {"this_property": ["r²SCAN single point, 487 runs: from 20 s (42 atoms, 216 k-points) to 11 min (252 atoms, 36 k-points) on 16 vCPUs, summing to 25 h.", "r²SCAN DFPT permittivity and Born charges with their ground state (42 atoms, 64 k-points, further k-points of its own for the field's response): 45 s on 16 vCPUs (AMD EPYC).", "phonopy, phonon spectrum and thermal properties from given force constants (42 atoms): 17 s on 4 vCPUs (AMD EPYC).", "phonopy, phonon density of states from given force constants (42 atoms): 10 s on 4 vCPUs (AMD EPYC).", "phonopy, phonon dispersion from given force constants (42 atoms): 5 s on 4 vCPUs (AMD EPYC).", "Together these used 393 vCPU-hours."]}}